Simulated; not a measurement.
{"material": "P6₃/mmc Dy(10-10) on Pnma ZrPtGe(100)", "family": "joints between two conductors", "design": {"substrate": "ZrPtGe", "film": "Dy", "fit": 1}, "method": "One abrupt interface between two stoichiometric slabs in vacuum, at 0 K, with the film strained to the substrate. Indices are on the axes of each space group's standard setting. Each crystal was relaxed beforehand in r²SCAN+rVV10 in VASP. The learned potential PET-MAD ranked its faces and endings, and with D3 chose the arrangement, and but for magnetic metals and some other magnets set the film's thinning and inner displacements and each slab's far face, which DFT holds as they are. r²SCAN+rVV10 in our DFT code (PAW, 480 eV, dipole correction) relaxed up to 6 Å on each side of the interface, and the same atoms of each slab alone, for up to three pairs of endings. The values are those of the pair with the highest work of separation less the cost of its two cuts, which is the potential's less what the bare slabs gain in DFT.", "check_against_measurements": {"summary": "The works were compared with published values for 30 pairs. The 6 pairs of solid elements, whose values rest on estimated surface energies, were 0.27 J/m² off (root mean square), but the 24 of a metal on a carbide, nitride or boride, mostly measured as liquid drops and then raised by 28% (the median by which the solid metals' calculated surface energies exceed their liquids' measured surface tensions), were 1.3 J/m² too high on average, and their differences hardly beat predicting none (1.15 against 1.26 J/m²). The work functions of 41 faces, nearly all of elements, were 0.31 eV off, and 0.11 eV too low on average. Works between other compounds, and the distance, are unchecked. About a fifth of the library was added after this comparison: most of its magnets, ordered alloys and semimetals, every crystal of over 24 atoms, and those with Pr, Nd or a noble gas.", "properties": {"work of separation": {"bar": "missed, with an error in a change of 1.18 J/m², against a bar of 0.45 and 1.44 for predicting no change", "least_change_taken_as_resolved": "1.45 J/m²"}, "contact potential": {"bar": "missed, with an error in a change of 0.41 eV, against a bar of 0.30 and 0.82 for predicting no change", "least_change_taken_as_resolved": "0.45 eV"}}}, "known_limit": "Where our DFT code holds a lanthanide's 4f shell in the core, it uses pslibrary's PAW files with an added f projector. That projector was set by agreement with VASP, so a repeat in VASP isn't wholly independent.", "warnings": ["The 4f electrons of Dy are held in the core, as for a trivalent atom, by pslibrary's PAW files with an added f projector that was set by agreement with VASP.", "Nothing tests how far the two crystals would react in time, or whether this interface could be grown. Other faces, endings or oxygen contents can give very different values."], "caution": "Some of these results are doubtful; see the notes after them.", "substrate": {"formula": "ZrPtGe", "space_group": "Pnma", "lattice_lengths_A": [6.677, 3.977, 7.685], "face": "(100)", "cells_in_the_ending": 1, "outer_planes_before_relaxing": "Pt, Ge₂ at 0.7 Å, Pt at 1.4 Å, Zr at 2.2 Å", "on_the_relaxed_bare_face": "each element's outermost atom lies at a depth of 0.0 Å for Pt, 0.1 Å for Ge and 1.8 Å for Zr", "bare_work_function_eV": 4.99}, "film": {"formula": "Dy", "space_group": "P6_3/mmc", "lattice_lengths_A": [3.62, 3.62, 5.563], "face": "(10-10)", "cells_in_the_ending": 1, "outer_planes_before_relaxing": "Dy, Dy at 1.0 Å", "note": "The lattice lengths are the unstrained crystal's, and the bare levels the strained film's.", "bare_work_function_eV": 3.46}, "fit": "6 cells of Dy(10-10) on 4 of ZrPtGe(100), with [0001] along [021], in 122.3 Å² and 144 atoms; the film is strained by +2.7% and −1.5% in the plane and −0.4% along its normal", "values": {"work_of_separation_J_per_m2": 3.39, "shortest_distance_across_A": 2.7, "contact_potential_eV": -1.53}, "standard_errors": {}, "definitions": {"work_of_separation_J_per_m2": "The energy to part the interface into two relaxed slabs, with the film still strained.", "shortest_distance_across_A": "The shortest distance between an atom of the substrate and one of the film.", "contact_potential_eV": "The film's work function less the substrate's, on the bare faces that join."}, "search": ["the learned potential PET-MAD, with D3's dispersion, relaxed 30 placings of 3 pairs of endings, and has a work of separation of 3.49 J/m² for this one", "ZrPtGe ends, before relaxing and in one cell of its face, in Pt, Ge₂ at 0.7 Å, Pt at 1.4 Å, Zr at 2.2 Å", "Dy ends, before relaxing and in one cell of its face, in Dy, Dy at 1.0 Å", "the potential has no spin, and was given Y in place of Dy"], "other_endings": ["in the same DFT with ZrPtGe ending in Zr, Pt at 0.8 Å, Ge₂ at 1.5 Å, Pt at 2.2 Å, which ranks 0.47 J/m² behind: contact potential +0.36 eV and work of separation 3.01 J/m², with a bare work function of 3.10 eV for ZrPtGe and Dy–Ge nearest across (its joined cell's furthest atom, of Dy, moved 2.76 Å; less sure, for a rearranged joined cell, the start of a reaction or of mixing and a slab that may have changed form)", "in the same DFT with ZrPtGe ending in Zr, Zr at 0.4 Å, Pt at 1.1 Å, Ge₂ at 1.9 Å, which ranks 0.69 J/m² behind: contact potential −0.20 eV and work of separation 2.69 J/m², with a bare work function of 3.66 eV for ZrPtGe and Dy–Pt nearest across (its joined cell's furthest atom, of Dy, moved 1.10 Å)"], "bonding": "shortest distance across 2.70 Å (Dy–Ge, the film's atom first); contacts within 1.17 times their covalent radii and 0.7 Å of both atoms' shortest: Dy–Ge 19.6 per nm² at 2.70–3.38 Å, Dy–Pt 25.4 per nm² at 2.70–3.38 Å, Dy–Zr 1.6 per nm² at 3.53–3.61 Å", "structure": {"cell_A": [[7.955, 7.685, 0.0], [-7.955, 7.685, 0.0], [0.0, 0.0, 38.4]], "symbols": "Zr Zr Pt Ge Ge Pt Zr Zr Pt Ge Ge Pt Zr Zr Pt Ge Ge Pt Zr Zr Pt Ge Ge Pt Zr Zr Pt Ge Ge Pt Zr Zr Pt Ge Ge Pt Zr Zr Pt Ge Ge Pt Zr Zr Pt Ge Ge Pt Zr Zr Pt Ge Ge Pt Zr Zr Pt Ge Ge Pt Zr Zr Pt Ge Ge Pt Zr Zr Pt Ge Ge Pt Zr Zr Pt Ge Ge Pt Zr Zr Pt Ge Ge Pt Zr Zr Pt Ge Ge Pt Zr Zr Pt Ge Ge Pt Dy Dy Dy Dy Dy Dy Dy Dy Dy Dy Dy Dy Dy Dy Dy Dy Dy Dy Dy Dy Dy Dy Dy Dy Dy Dy Dy Dy Dy Dy Dy Dy Dy Dy Dy Dy Dy Dy Dy Dy Dy Dy Dy Dy Dy Dy Dy Dy", "substrate_atoms": 96, "positions_from_the_learned_potential_A": [[-1.0, 13.85, 7.26], [-2.99, 9.08, 7.5], [-2.98, 12.13, 8.16], [-1.0, 10.67, 8.52], [4.97, 6.82, 9.03], [-1.0, 8.27, 9.57], [-0.99, 12.93, 10.35], [-2.99, 10.16, 10.63], [4.97, 7.19, 11.57], [-0.99, 8.62, 12.15], [-2.98, 12.46, 12.22], [-0.99, 11.03, 12.89], [-0.99, 13.97, 13.67], [-2.98, 9.09, 14.04], [-2.98, 12.03, 14.81], [-1.0, 10.6, 15.47], [4.99, 6.74, 15.58], [-1.0, 8.17, 16.19], [-1.0, 12.89, 17.04], [-3.01, 10.11, 17.35], [5.02, 7.13, 18.18], [-0.99, 8.74, 18.76], [-3.05, 12.36, 18.96], [-1.06, 11.0, 19.93], [2.98, 6.16, 7.26], [0.99, 1.4, 7.5], [0.99, 4.45, 8.16], [2.98, 2.98, 8.52], [0.99, 6.82, 9.03], [-4.98, 8.27, 9.57], [2.98, 5.24, 10.35], [0.99, 2.47, 10.63], [1.0, 7.19, 11.57], [-4.97, 8.62, 12.15], [0.99, 4.77, 12.22], [2.98, 3.35, 12.89], [2.98, 6.28, 13.67], [0.99, 1.4, 14.04], [1.0, 4.35, 14.81], [2.98, 2.94, 15.49], [1.0, 6.77, 15.57], [-4.98, 8.19, 16.17], [2.97, 5.26, 17.03], [0.98, 2.45, 17.38], [0.99, 7.26, 18.19], [-5.12, 8.59, 18.73], [0.95, 4.77, 18.88], [2.86, 3.37, 19.82], [-4.98, 6.16, 7.26], [0.99, 9.08, 7.5], [0.99, 12.13, 8.16], [2.98, 10.67, 8.52], [-6.97, 6.82, 9.03], [2.98, 8.27, 9.57], [-4.97, 5.24, 10.35], [0.99, 10.16, 10.63], [-6.96, 7.19, 11.57], [2.98, 8.62, 12.15], [0.99, 12.46, 12.22], [2.98, 11.03, 12.89], [-4.97, 6.28, 13.67], [0.99, 9.09, 14.04], [1.0, 12.03, 14.8], [3.0, 10.63, 15.47], [-6.96, 6.75, 15.6], [3.0, 8.19, 16.14], [-4.94, 5.25, 17.04], [1.01, 10.06, 17.27], [-6.98, 7.02, 18.27], [3.07, 8.61, 18.67], [1.01, 12.2, 18.91], [3.18, 11.06, 19.59], [-1.0, 6.16, 7.26], [4.97, 9.08, 7.5], [-2.98, 4.45, 8.16], [-1.0, 2.98, 8.52], [-2.99, 6.82, 9.03], [6.96, 8.27, 9.57], [-0.99, 5.24, 10.35], [4.97, 10.16, 10.63], [-2.98, 7.19, 11.57], [6.96, 8.62, 12.15], [-2.98, 4.77, 12.22], [-0.99, 3.35, 12.89], [-0.99, 6.28, 13.67], [4.97, 9.09, 14.04], [-2.97, 4.35, 14.8], [-0.98, 2.93, 15.47], [-2.99, 6.76, 15.57], [6.97, 8.19, 16.19], [-1.0, 5.27, 16.99], [5.0, 10.14, 17.35], [-3.0, 7.27, 18.18], [-0.94, 0.92, 18.75], [-2.88, 4.82, 18.93], [-0.99, 3.31, 19.68], [-2.4, 11.36, 31.14], [-3.07, 8.16, 30.06], [-1.08, 10.08, 28.08], [-4.4, 9.44, 27.02], [-2.3, 11.36, 25.06], [2.57, 2.8, 23.95], [-1.0, 9.51, 22.48], [-3.29, 9.06, 20.68], [-6.38, 7.52, 31.14], [0.9, 12.0, 30.06], [-5.06, 6.24, 28.08], [-0.42, 13.28, 27.02], [-6.54, 7.48, 24.72], [6.14, 7.0, 23.77], [-5.06, 6.14, 20.53], [-0.9, 13.81, 20.39], [0.25, 8.8, 31.14], [-0.42, 5.6, 30.06], [1.57, 7.52, 28.08], [-1.75, 6.88, 27.02], [0.36, 8.96, 25.16], [-3.33, 7.79, 23.9], [2.86, 6.35, 20.48], [-0.95, 6.44, 20.41], [-3.73, 4.96, 31.14], [3.56, 9.44, 30.06], [-2.41, 3.67, 28.08], [2.23, 10.72, 27.02], [-3.84, 4.83, 25.09], [0.91, 12.1, 23.31], [-2.86, 4.21, 21.96], [1.3, 9.46, 20.7], [2.9, 6.24, 31.14], [2.23, 3.04, 30.06], [4.22, 4.96, 28.08], [0.91, 4.31, 27.02], [2.9, 6.11, 24.66], [-0.52, 5.98, 23.99], [-3.14, 12.04, 21.95], [0.75, 4.07, 21.77], [-1.08, 2.4, 31.14], [6.21, 6.88, 30.06], [0.24, 1.11, 28.08], [4.88, 8.16, 27.02], [-1.07, 2.53, 24.69], [3.37, 9.42, 23.8], [0.93, 1.13, 21.06], [5.09, 8.96, 20.79]], "relaxed_positions_A": [[-1.0, 13.85, 7.26], [-2.99, 9.08, 7.5], [-2.98, 12.13, 8.16], [-1.0, 10.67, 8.52], [4.97, 6.82, 9.03], [-1.0, 8.27, 9.57], [-0.99, 12.93, 10.35], [-2.99, 10.16, 10.63], [4.97, 7.19, 11.57], [-0.99, 8.62, 12.15], [-2.98, 12.46, 12.22], [-0.99, 11.03, 12.89], [-0.99, 13.97, 13.67], [-2.98, 9.09, 14.04], [-2.99, 12.02, 14.83], [-1.01, 10.59, 15.5], [4.98, 6.74, 15.57], [-1.0, 8.16, 16.19], [-1.0, 12.9, 17.03], [-3.0, 10.08, 17.39], [5.01, 7.13, 18.18], [-0.99, 8.74, 18.86], [-3.03, 12.4, 18.94], [-1.04, 11.06, 19.88], [2.98, 6.16, 7.26], [0.99, 1.4, 7.5], [0.99, 4.45, 8.16], [2.98, 2.98, 8.52], [0.99, 6.82, 9.03], [-4.98, 8.27, 9.57], [2.98, 5.24, 10.35], [0.99, 2.47, 10.63], [1.0, 7.19, 11.57], [-4.97, 8.62, 12.15], [0.99, 4.77, 12.22], [2.98, 3.35, 12.89], [2.98, 6.28, 13.67], [0.99, 1.4, 14.04], [1.0, 4.34, 14.84], [2.98, 2.91, 15.51], [1.0, 6.76, 15.57], [-4.98, 8.16, 16.18], [2.97, 5.25, 17.03], [0.97, 2.42, 17.38], [0.98, 7.22, 18.2], [-5.1, 8.6, 18.76], [0.97, 4.77, 18.89], [2.91, 3.37, 19.77], [-4.98, 6.16, 7.26], [0.99, 9.08, 7.5], [0.99, 12.13, 8.16], [2.98, 10.67, 8.52], [-6.97, 6.82, 9.03], [2.98, 8.27, 9.57], [-4.97, 5.24, 10.35], [0.99, 10.16, 10.63], [-6.96, 7.19, 11.57], [2.98, 8.62, 12.15], [0.99, 12.46, 12.22], [2.98, 11.03, 12.89], [-4.97, 6.28, 13.67], [0.99, 9.09, 14.04], [0.99, 12.01, 14.82], [2.99, 10.6, 15.49], [-6.97, 6.74, 15.58], [2.99, 8.16, 16.17], [-4.97, 5.24, 17.03], [1.01, 10.04, 17.32], [-7.0, 7.03, 18.24], [3.06, 8.61, 18.77], [0.99, 12.24, 18.91], [3.12, 11.08, 19.66], [-1.0, 6.16, 7.26], [4.97, 9.08, 7.5], [-2.98, 4.45, 8.16], [-1.0, 2.98, 8.52], [-2.99, 6.82, 9.03], [6.96, 8.27, 9.57], [-0.99, 5.24, 10.35], [4.97, 10.16, 10.63], [-2.98, 7.19, 11.57], [6.96, 8.62, 12.15], [-2.98, 4.77, 12.22], [-0.99, 3.35, 12.89], [-0.99, 6.28, 13.67], [4.97, 9.09, 14.04], [-2.98, 4.34, 14.83], [-0.99, 2.91, 15.49], [-2.99, 6.75, 15.57], [6.97, 8.16, 16.19], [-1.0, 5.25, 17.0], [4.99, 10.1, 17.37], [-2.99, 7.22, 18.18], [-0.96, 0.94, 18.81], [-2.93, 4.8, 18.92], [-1.01, 3.34, 19.63], [-2.38, 11.34, 30.94], [-3.05, 8.14, 29.86], [-1.06, 10.06, 27.88], [-4.37, 9.42, 26.82], [-2.27, 11.3, 24.97], [2.67, 2.79, 23.79], [-0.99, 9.5, 22.43], [-3.3, 8.96, 20.74], [-6.35, 7.5, 30.94], [0.93, 11.99, 29.86], [-5.03, 6.22, 27.88], [-0.39, 13.26, 26.82], [-6.53, 7.48, 24.46], [6.07, 6.89, 23.79], [-5.1, 6.19, 20.51], [-0.92, 13.87, 20.42], [0.27, 8.78, 30.94], [-0.39, 5.58, 29.86], [1.6, 7.5, 27.88], [-1.72, 6.86, 26.82], [0.39, 8.96, 25.01], [-3.33, 7.76, 23.9], [2.87, 6.33, 20.53], [-0.96, 6.4, 20.41], [-3.7, 4.94, 30.94], [3.58, 9.42, 29.86], [-2.38, 3.66, 27.88], [2.26, 10.7, 26.82], [-3.79, 4.79, 24.99], [0.92, 12.07, 23.29], [-2.95, 4.31, 21.91], [1.29, 9.42, 20.75], [2.93, 6.22, 30.94], [2.26, 3.02, 29.86], [4.25, 4.94, 27.88], [0.93, 4.3, 26.82], [2.87, 6.12, 24.51], [-0.5, 6.04, 23.83], [-3.07, 11.96, 21.86], [0.76, 4.06, 21.75], [-1.05, 2.38, 30.94], [6.23, 6.86, 29.86], [0.27, 1.1, 27.88], [4.91, 8.14, 26.82], [-1.0, 2.48, 24.45], [3.44, 9.44, 23.76], [0.96, 1.15, 21.02], [5.11, 8.99, 20.85]], "largest_force_eV_per_A": 0.054}, "notes_on_the_results": {"warnings": ["The joined cell has rearranged, moving an atom of Dy in Dy by 2.0 Å, and another search could end elsewhere.", "In the joined cell, through much of the slab of Dy, some distances between neighbours have changed by about 0.3 Å beyond any strain, so it may no longer have the structure that is named."]}, "run_times": ["structure search with the learned potential PET-MAD and D3 (144 atoms): 239 s on 16 vCPUs (Intel Xeon).", "r²SCAN+rVV10 relaxation of a slab in our DFT code, 7 runs (48 to 144 atoms): 153 to 929 s each on 16 vCPUs (AMD EPYC, Intel Xeon).", "r²SCAN+rVV10 single point of a slab in our DFT code, 3 runs (144 atoms): 296 to 764 s each on 60 vCPUs (AMD EPYC).", "r²SCAN+rVV10 single point of a slab in our DFT code, 4 runs (48 to 96 atoms): 136 to 302 s each on 16 vCPUs (AMD EPYC, Intel Xeon)."]}